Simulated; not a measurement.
{"formula": "YMgPt2Zn2", "space_group": "P-3m1", "property": "orbital make-up of the electronic states", "method": {"name": "r²SCAN, with Löwdin's projections of the states", "program": "our DFT code", "known_error": "In our tests on 61 crystals, our DFT code and VASP agreed within 0.05 eV on a centre and 1 point on a share nine times in ten, but another choice of orbitals often changes a share by 10 to 60% of itself, and typically moves a centre by 0.1 eV, or by 0.3 for an early metal's d and 0.7 for a metal's p."}, "notes": ["Our DFT code projects the states on free atoms' orbitals, made orthogonal by Löwdin's method, and our own script averages over energy, so counts and shares are approximate.", "A shell's centre is the mean energy of the middle 80% of its filled states, over all its element's atoms, and its marks are the means around their 10% and 90% points. Its count includes its share of the bonds, so a formally empty shell has one too.", "In our tests against measurement (in arXiv:1505.05245 and arXiv:2007.11150), r²SCAN put the d states of Zn and Cd 1.6 to 3.2 eV too high.", "Energies are from the Fermi level, and states are counted down to −12 eV, or −17 for Y 4d and Zn 3d. A shell may have gaps between its marks, so its centre is a mean and needn't be a level. Weight in a distant band can pull a mark far out, and the centre too.", "Densities of states are of both spins, and are converged to about 5%, except beside narrow peaks and in dips. Those at the Fermi level are averaged over about 0.1 eV, so beside a steep edge they take in its tail.", "The d shell of Y is wide enough to take in part of the neighbours' states, so its weight in the filled states and at the Fermi level can be too high.", "These states are calculated without spin–orbit coupling, which would split Pt 5d."], "caution": "Some of these results are doubtful; see the notes after them.", "values": {"filled_shells": {"Y 4d": {"electrons_per_atom": 2.2, "centre_eV": -2.69, "lower_mark_eV": -5.8, "upper_mark_eV": -0.5}, "Pt 5d": {"electrons_per_atom": 9.3, "centre_eV": -3.38, "lower_mark_eV": -5.2, "upper_mark_eV": -2.4}, "Zn 3d": {"electrons_per_atom": 10.0, "centre_eV": -7.45, "lower_mark_eV": -7.7, "upper_mark_eV": -6.9}}, "states_at_the_fermi_level_per_eV_per_atom": 0.35, "mean_states_per_eV_per_atom_in_ranges_from_the_fermi_level": {"−1.5 to 0 eV": 0.32, "−0.3 to 0 eV": 0.32, "0 to 0.3 eV": 0.43, "0 to 1.5 eV": 0.45}, "shares_at_the_fermi_level_percent": {"Y 4d": 26, "Pt 5d": 14, "Zn 3d": 1, "the rest": 59}, "states_at_the_fermi_level_per_eV_per_atom_of_its_element": {"Y 4d": 0.54, "Pt 5d": 0.15, "Zn 3d": 0.007}}, "structure": {"cell": {"a": 4.365, "c": 6.509}, "sites": [["Y", "1a", 0, 0, 0], ["Mg", "1b", 0, 0, 0.5], ["Pt", "2d", "1/3", "2/3", 0.2788], ["Zn", "2d", "1/3", "2/3", 0.6993]], "relaxed_in": "r²SCAN", "starting_structure": "a calculated one from the Alexandria database"}, "ground_state": {"method": "r²SCAN", "program": "our DFT code", "energy_above_hull_meV_per_atom": 7, "magnetic_order": "none"}, "notes_on_the_results": {"notes": ["Within 1.5 eV of the Fermi level the density of states, per eV and atom and averaged over about 0.1 eV, is highest (0.50) at +1.00 eV. Within 1.5 eV of the Fermi level it is lowest (0.27) at −1.05 eV.", "The rest of the states lies in shells that aren't named, such as most elements' outer s, or in no orbital, as between the atoms. At the Fermi level it is so large that the named shells are a poor description. Most metals' empty p shells aren't projected on, so their neighbours' counts and shares take in part of that weight."]}, "run_times": {"this_property": ["Our DFT code, r²SCAN single point with density of states (6 atoms, 486 k-points, 2,890-point k-mesh for the density of states): 32 s on 4 vCPUs (AMD EPYC)."]}}